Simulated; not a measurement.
{"property": "hyperfine couplings of a paramagnetic defect, as ESR and ENDOR would see them", "host": "β-Ga₂O₃", "formula": "Ga2O3", "defect": "Zn on a site of Ga next to Zr on a site of Ga", "symbol": "Zn_Ga–Zr_Ga", "charge": 1, "spin_S": "1/2", "lies_on": "site 1 of Ga's 2 kinds (4 O at a mean 1.84 Å in the crystal) and site 2 of Ga's 2 kinds (6 O at a mean 2.00 Å in the crystal)", "method": "Every coupling is calculated by DFT, and not measured, in the plane-wave PAW program VASP 6.6.1 (a patched build), with the tensors as in Szász, Hornos, Marsman and Gali (Phys. Rev. B 88, 075202). Each is under its method's name: the screened hybrid HSE06; DD-PBE0, an unscreened hybrid with a share of 1/ε∞ = 0.265 of exact exchange (with ε∞ from r²SCAN in our DFT code); the meta-GGA r²SCAN; or the GGA PBEsol. With less exact exchange a trapped carrier tends to spread further. The cell has 170 sites, on r²SCAN's lattice from our DFT code, with the Γ point alone, a cutoff of 405 eV and the PAW files Ga_d_GW, O, Zn_GW and Zr_sv_GW. The starting structure and the spin came from an earlier search over sites, shapes and spins, in r²SCAN and HSE06 in our DFT code. HSE06 relaxed it at that spin, aiming at forces under 0.05 eV/Å. Each method was then made self-consistent at that one structure and spin, from HSE06's orbitals. The contact term includes VASP's perturbative term for the core's polarisation at O, which VASP finds with a GGA's potential in every method. It leaves out the frozen core's polarisation at Ga, Zn and Zr. The calculation is scalar-relativistic, with no spin–orbit coupling, and so has no g shift and no orbital term. It has no vibrations either. Nuclear spins, moments and abundances are from EasySpin's table, after Stone (IAEA INDC(NDS)-0658 and 0650). For Zn the quadrupole moment is from Stone's later table (INDC(NDS)-0833).", "lab_check": "For nuclei other than transition-metal guests' own, the method passed its check against 73 measured couplings of 45 centres: HSE06's median error in a coupling's size was 7%, with 65 within 30%. DD-PBE0's was 7%, r²SCAN's 10% and PBEsol's 19%. HSE06's median error in 16 measured quadrupole couplings' sizes was 8%, and 58 of 71 centres had the point group of their source's model. Signs weren't checked, and many of the measured values were read from abstracts or from others' tables. Another 8 measured centres have no finished calculation.", "known_error": "In tests in HSE06 on a few centres, the largest coupling of the atom with the most spin changed by up to 7% in a cell twice as large (5 centres, in SiC, AlN, Si₃N₄ and HfO₂), by up to 3% with a higher cutoff and finer grids (9 centres), and by under 1% when relaxed further (10). In the first two of those tests, weaker couplings changed by up to 11% and 6%. All of those were at the Γ point. For five more centres in smaller cells of InGaZnO₄, In₂O₃ and ZnO, three of them at a mean-value point, the higher cutoff and finer grids changed none by over 4%. In narrower gaps the spin reaches further, and the errors are larger: for Se⁺ in Si, in PBEsol, 512 sites on a mesh changed the nearest Si's coupling by about 20%, and a weaker one by over a factor of two. Each PAW file was tested on a few small radicals or free ions, against all-electron X2C in PySCF in the same functional, with the coupling's operator by our own code. Each isotope below has VASP's error in a for the worst test with s-like spin, and for the worst with pure p or d spin, whose a comes from polarisation alone, where there was such a test. Those errors are percentages of the all-electron HSE06 value, and a positive one lies on the side away from zero. With p or d spin, much of r²SCAN's and PBEsol's difference from HSE06 in a is this error in the core's treatment, so b and the atoms' spins compare the functionals more fairly. The field gradients weren't tested in that way. Quadrupole couplings of B, Zn, Ga, Ge and In may be somewhat off. Searching 61 defects again, with three times the random moves, found a lower state at 7 of their 183 stable charges (4%).", "definitions": "Couplings are for H = S·A·I, with the state's whole spin S, and include the sign of the isotope's magnetic moment. The isotropic part a is the contact term. The axial part b is half of the dipolar principal value of largest size, so an axial tensor has a + 2b along its axis and a − b across it. At g = 2, 28.0 MHz splits a line by 1 mT. Vzz is the electric field gradient's principal value of largest size, and η is |Vxx − Vyy|/|Vzz|. In the methods other than HSE06, b and Vzz are from the principal values whose axes lie nearest to HSE06's. An atom's spin is the net spin, in electrons, of all the space that is nearer to it than to any other atom, so a vacancy's is shared among its neighbours. The parts by angular momentum are those within its PAW sphere, which misses much of a diffuse orbital and can take in some of a neighbour's. Places are in Å from the defect's middle. They and the axes are in the Cartesian frame of the primitive cell below. A small v is a vacancy.", "notes": ["A small a of Zr is rough, and wasn't used in finding the point group. The couplings were calculated with VASP's fine grid doubled. "], "structure_in_HSE06": {"in_words": "One Zn lies on a 4-fold site of Ga, with 4 O at 1.90 to 1.98 Å. One Zr lies on a 6-fold site of Ga, with 6 O at 1.97 to 2.21 Å. Those two atoms are 3.26 Å apart.", "atoms_as_element_x_y_z_spin": ["Zn 0.03 0.74 1.46 0.00", "Zr -0.03 -0.74 -1.46 0.00", "O -1.36 0.77 2.75 0.00", "O 1.12 -0.82 1.58 0.00", "O -0.39 0.89 -0.42 0.01", "O 1.07 2.37 1.86 0.69", "O -0.39 -2.38 -0.34 0.00", "O 2.00 -0.76 -1.22 0.00", "O -2.00 -0.76 -2.27 0.00", "O 0.12 0.78 -3.03 0.00", "O 0.12 -2.30 -3.01 0.00", "O 0.54 2.29 4.18 0.25"]}, "spin_on_all_atoms_by_element": {"HSE06": {"Ga": -0.02, "O": 1.02, "Zn": 0.0, "Zr": 0.0}, "DD-PBE0": {"Ga": -0.02, "O": 1.02, "Zn": 0.0, "Zr": 0.0}, "r²SCAN": {"Ga": -0.02, "O": 1.01, "Zn": 0.01, "Zr": 0.0}, "PBEsol": {"Ga": -0.02, "O": 1.0, "Zn": 0.01, "Zr": 0.0}}, "isotopes": {"⁶⁷Zn": {"I": "5/2", "γ/2π_MHz/T": 2.669, "Q_barn": 0.122, "natural_abundance_percent": 4.1, "tests_on_radicals": {"with s-like spin": {"all_electron_a_in_HSE06_MHz": 577, "VASP's_error_percent": {"HSE06": -2, "r²SCAN": -1, "PBEsol": 0}}, "VASP's_error_in_b_in_HSE06_percent": 3}}, "⁹¹Zr": {"I": "5/2", "γ/2π_MHz/T": -3.975, "Q_barn": -0.176, "natural_abundance_percent": 11.22, "tests_on_radicals": {"with pure d spin": {"all_electron_a_in_HSE06_MHz": 241, "VASP's_error_percent": {"HSE06": 16, "r²SCAN": 58}}, "with s-like spin": {"all_electron_a_in_HSE06_MHz": -255, "VASP's_error_percent": {"HSE06": -12, "r²SCAN": -9, "PBEsol": -10}}, "VASP's_error_in_b_in_HSE06_percent": 0}}, "¹⁷O": {"I": "5/2", "γ/2π_MHz/T": -5.774, "Q_barn": -0.0256, "natural_abundance_percent": 0.038, "tests_on_radicals": {"with s-like spin": {"all_electron_a_in_HSE06_MHz": -275, "VASP's_error_percent": {"HSE06": 3, "r²SCAN": 15, "PBEsol": 6}}, "with pure p spin": {"all_electron_a_in_HSE06_MHz": -58.8, "VASP's_error_percent": {"HSE06": 5, "r²SCAN": 69, "PBEsol": 19}}, "VASP's_error_in_b_in_HSE06_percent": 2}}, "⁶⁹Ga": {"I": "3/2", "γ/2π_MHz/T": 10.248, "Q_barn": 0.171, "natural_abundance_percent": 60.108, "tests_on_radicals": {"with s-like spin": {"all_electron_a_in_HSE06_MHz": 1783, "VASP's_error_percent": {"HSE06": -1, "r²SCAN": -3, "PBEsol": 0}}, "with pure p spin": {"all_electron_a_in_HSE06_MHz": -310, "VASP's_error_percent": {"HSE06": 22, "r²SCAN": 31, "PBEsol": 5}}, "VASP's_error_in_b_in_HSE06_percent": -2}}}, "about_the_shells": "No symmetry was imposed on the runs. The approximate point group has those of the crystal's operations that keep the nearby atoms within 0.07 Å (0.2 Å in a flexible network, if its bonds match), and the main spins and their couplings within 15%, in HSE06 or on a mesh if one was run. Spins and tensors are averaged over it, since the supercell and its k-point often have less symmetry than the defect. Where they split like nuclei by more than that, the group found is too low. A shell is the nuclei of one element that lie about as far from the defect's middle and whose principal values match within about 5% of the largest, by symmetry or by chance. Its values are their mean, and its place, neighbours and axis are those of one of them. Only the defect's own atoms, those with the most spin and the most strongly coupled are given, and none that lies nearly as close to the defect's image in the next cell. The values are for one frozen structure, whose spin can be gathered on fewer atoms than ESR finds. A real centre that hops or tunnels between like distortions shows their average, and one on another of the host's sites may differ.", "approximate_point_group": "C1", "shells": [{"nucleus": "⁶⁷Zn", "count": 1, "role": "the defect's own", "place_Å": "0.03 0.74 1.46", "from_the_nearest_atom_with_the_most_spin_Å": 1.98, "neighbours": "4 O at 1.90 to 1.98 Å", "spin_on_each_atom": {"HSE06": 0.003, "DD-PBE0": 0.003, "r²SCAN": 0.009, "PBEsol": 0.013}, "spin_in_its_sphere_in_HSE06": {"s": -0.003, "p": -0.005, "d": 0.01}, "isotropic_a_MHz": {"HSE06": -10.9, "DD-PBE0": -10.9, "r²SCAN": -11.5, "PBEsol": -10.2}, "axial_b_MHz": {"HSE06": -1.16, "DD-PBE0": -1.13, "r²SCAN": -1.84, "PBEsol": -2.07}, "principal_values_in_HSE06_MHz": [-13.2, -9.88, -9.58], "axis_of_b_in_HSE06": "-0.65 0.75 -0.13", "quadrupole_coupling_eQVzz/h_MHz": {"HSE06": 16.8, "DD-PBE0": 17.0, "r²SCAN": 16.1, "PBEsol": 15.1}, "η_in_HSE06": 0.66}, {"nucleus": "⁹¹Zr", "count": 1, "role": "the defect's own", "place_Å": "-0.03 -0.74 -1.46", "from_the_nearest_atom_with_the_most_spin_Å": 4.67, "neighbours": "6 O at 1.97 to 2.21 Å", "spin_on_each_atom": {"HSE06": 0.0, "DD-PBE0": 0.0, "r²SCAN": 0.0, "PBEsol": 0.0}, "isotropic_a_MHz": {"HSE06": 0.03, "DD-PBE0": -0.01, "r²SCAN": 0.14, "PBEsol": 0.34}, "axial_b_MHz": {"HSE06": -0.11, "DD-PBE0": -0.11, "r²SCAN": -0.15, "PBEsol": -0.2}, "principal_values_in_HSE06_MHz": [-0.2, 0.18, 0.11], "axis_of_b_in_HSE06": "-0.10 0.88 0.46", "quadrupole_coupling_eQVzz/h_MHz": {"HSE06": -43.1, "DD-PBE0": -43.1, "r²SCAN": -42.7, "PBEsol": -42.6}, "η_in_HSE06": 0.71}, {"nucleus": "¹⁷O", "count": 1, "role": "the one with the most spin in HSE06", "place_Å": "1.07 2.37 1.86", "neighbours": "2 Ga at 1.90 to 2.02 Å and 1 Zn at 1.98 Å", "spin_on_each_atom": {"HSE06": 0.694, "DD-PBE0": 0.707, "r²SCAN": 0.603, "PBEsol": 0.501}, "spin_in_its_sphere_in_HSE06": {"s": 0.014, "p": 0.579}, "isotropic_a_MHz": {"HSE06": -72.4, "DD-PBE0": -73.7, "r²SCAN": -98.0, "PBEsol": -38.5}, "core's_part_of_a_in_HSE06_MHz": 93.5, "axial_b_MHz": {"HSE06": -109, "DD-PBE0": -111, "r²SCAN": -95.3, "PBEsol": -77.5}, "principal_values_in_HSE06_MHz": [-290, 36.7, 36.0], "axis_of_b_in_HSE06": "-0.25 0.01 0.97", "quadrupole_coupling_eQVzz/h_MHz": {"HSE06": -9.28, "DD-PBE0": -9.6, "r²SCAN": -7.18, "PBEsol": -4.56}, "η_in_HSE06": 0.34}, {"nucleus": "¹⁷O", "count": 1, "place_Å": "0.54 2.29 4.18", "from_the_nearest_atom_with_the_most_spin_Å": 2.38, "neighbours": "3 Ga at 1.87 to 2.03 Å", "spin_on_each_atom": {"HSE06": 0.254, "DD-PBE0": 0.246, "r²SCAN": 0.271, "PBEsol": 0.269}, "spin_in_its_sphere_in_HSE06": {"s": 0.009, "p": 0.223}, "isotropic_a_MHz": {"HSE06": -55.6, "DD-PBE0": -56.1, "r²SCAN": -61.5, "PBEsol": -34.9}, "core's_part_of_a_in_HSE06_MHz": 36.6, "axial_b_MHz": {"HSE06": -42.8, "DD-PBE0": -41.7, "r²SCAN": -44.8, "PBEsol": -42.7}, "principal_values_in_HSE06_MHz": [-141, -12.9, -12.8], "axis_of_b_in_HSE06": "-0.23 -0.03 0.97", "quadrupole_coupling_eQVzz/h_MHz": {"HSE06": 0.92, "DD-PBE0": 1.02, "r²SCAN": 0.73, "PBEsol": 0.87}, "η_in_HSE06": 0.07}, {"nucleus": "⁶⁹Ga", "count": 1, "place_Å": "0.01 3.88 1.38", "from_the_nearest_atom_with_the_most_spin_Å": 1.9, "neighbours": "4 O at 1.81 to 1.90 Å", "spin_on_each_atom": {"HSE06": -0.005, "DD-PBE0": -0.005, "r²SCAN": -0.005, "PBEsol": -0.003}, "spin_in_its_sphere_in_HSE06": {"s": -0.004, "p": -0.008, "d": 0.003}, "isotropic_a_MHz": {"HSE06": -61.4, "DD-PBE0": -61.5, "r²SCAN": -62.1, "PBEsol": -49.6}, "axial_b_MHz": {"HSE06": -0.92, "DD-PBE0": -0.92, "r²SCAN": -1.13, "PBEsol": -1.13}, "principal_values_in_HSE06_MHz": [-63.3, -61.4, -59.6], "quadrupole_coupling_eQVzz/h_MHz": {"HSE06": 29.8, "DD-PBE0": 30.2, "r²SCAN": 26.6, "PBEsol": 24.2}, "η_in_HSE06": 0.73}, {"nucleus": "⁶⁹Ga", "count": 1, "place_Å": "3.08 2.30 2.02", "from_the_nearest_atom_with_the_most_spin_Å": 2.02, "neighbours": "6 O at 1.92 to 2.06 Å", "spin_on_each_atom": {"HSE06": -0.005, "DD-PBE0": -0.005, "r²SCAN": -0.005, "PBEsol": -0.004}, "spin_in_its_sphere_in_HSE06": {"s": -0.003, "p": -0.005}, "isotropic_a_MHz": {"HSE06": -48.3, "DD-PBE0": -48.1, "r²SCAN": -49.6, "PBEsol": -42.7}, "axial_b_MHz": {"HSE06": -0.15, "DD-PBE0": -0.14, "r²SCAN": -0.34, "PBEsol": -0.18}, "principal_values_in_HSE06_MHz": [-48.6, -48.2, -48.1], "axis_of_b_in_HSE06": "-0.63 0.75 -0.18", "quadrupole_coupling_eQVzz/h_MHz": {"HSE06": -10.4, "DD-PBE0": -10.5, "r²SCAN": -9.03, "PBEsol": -8.14}, "η_in_HSE06": 0.95}, {"nucleus": "⁶⁹Ga", "count": 1, "place_Å": "1.50 3.83 4.66", "from_the_nearest_atom_with_the_most_spin_Å": 3.19, "neighbours": "4 O at 1.83 to 1.87 Å", "spin_on_each_atom": {"HSE06": -0.003, "DD-PBE0": -0.003, "r²SCAN": -0.003, "PBEsol": -0.002}, "spin_in_its_sphere_in_HSE06": {"s": -0.002, "p": -0.003, "d": 0.001}, "isotropic_a_MHz": {"HSE06": -29.2, "DD-PBE0": -28.4, "r²SCAN": -35.2, "PBEsol": -30.4}, "axial_b_MHz": {"HSE06": 0.6, "DD-PBE0": 0.59, "r²SCAN": 0.8, "PBEsol": 0.85}, "principal_values_in_HSE06_MHz": [-30.1, -29.6, -28.0], "axis_of_b_in_HSE06": "-0.18 0.20 0.96", "quadrupole_coupling_eQVzz/h_MHz": {"HSE06": 19.4, "DD-PBE0": 19.4, "r²SCAN": 19.0, "PBEsol": 18.7}, "η_in_HSE06": 0.82}, {"nucleus": "⁶⁹Ga", "count": 1, "place_Å": "1.49 0.75 4.65", "from_the_nearest_atom_with_the_most_spin_Å": 3.25, "neighbours": "4 O at 1.83 to 1.88 Å", "spin_on_each_atom": {"HSE06": -0.003, "DD-PBE0": -0.003, "r²SCAN": -0.003, "PBEsol": -0.001}, "spin_in_its_sphere_in_HSE06": {"s": -0.002, "p": -0.003, "d": 0.001}, "isotropic_a_MHz": {"HSE06": -29.1, "DD-PBE0": -28.3, "r²SCAN": -34.9, "PBEsol": -29.5}, "axial_b_MHz": {"HSE06": 0.5, "DD-PBE0": 0.5, "r²SCAN": 0.71, "PBEsol": 0.8}, "principal_values_in_HSE06_MHz": [-29.9, -29.3, -28.1], "axis_of_b_in_HSE06": "-0.20 -0.15 0.97", "quadrupole_coupling_eQVzz/h_MHz": {"HSE06": 20.6, "DD-PBE0": 20.6, "r²SCAN": 20.1, "PBEsol": 19.8}, "η_in_HSE06": 0.77}], "agreement_between_methods": {"about": "Each is against HSE06. The overlap is 1 − Σ|s − s′|/Σ(|s| + |s′|) over all atoms, and is 1 where their spins are the same. The counts and the mean are over the shells above that have a principal value of 5 MHz or more in HSE06, and the mean is of the changes' sizes, in the principal value whose axis lies nearest to that of HSE06's largest. DD-PBE0 has nearly HSE06's share of exact exchange in this host, so their agreement is little test.", "DD-PBE0": {"overlap_of_the_atoms'_spins": 0.99, "shells_with_the_same_sign_of_a": "7 of 7", "same_strongest_shell": true, "mean_change_in_the_largest_principal_value_percent": 1}, "r²SCAN": {"overlap_of_the_atoms'_spins": 0.91, "shells_with_the_same_sign_of_a": "7 of 7", "same_strongest_shell": true, "mean_change_in_the_largest_principal_value_percent": 10}, "PBEsol": {"overlap_of_the_atoms'_spins": 0.81, "shells_with_the_same_sign_of_a": "7 of 7", "same_strongest_shell": true, "mean_change_in_the_largest_principal_value_percent": 14}}, "host_crystal": {"space_group": "C2/m", "primitive_cell_Å": ["0.0000 3.0398 0.0000", "-1.3888 0.0000 5.6410", "6.1283 -1.5199 0.0022"], "supercell_matrix": [[-2, -2, -1], [-4, 1, 0], [1, -1, -2]], "nearest_image_Å": 12.6}, "run_times": ["a rough start in PBEsol or PBEsol+U, an HSE06 relaxation, and the couplings in HSE06 and then in the three other methods, in VASP (170 atoms): 9,844 s on 32 vCPUs (AMD EPYC)."]}